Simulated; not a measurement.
{"material": "amorphous SiO₂/largely crystalline HfO₂ with an oxide layer of Po, at 10.9×10¹⁴ cations/cm²", "family": "thinner and thicker dipole layers between amorphous silica and largely crystalline hafnia", "design": {"dopant": "Po", "codopant": null, "share": 50, "cations": 12}, "added_cations_1e14_per_cm2": {"Po": 10.88}, "method": "Learned potentials made this structure. NEP89 quenched the two films, and PET-MAD relaxed them, and then, with every mass set to 25 u, melted the middle of the stack at 5000 K, held it at 3200 K for 4.5 ps, cooled it to 1400 K in 9 ps and then to 100 K, and relaxed it. r²SCAN at 500 eV (PAW, Γ point, dipole correction) then relaxed it for up to 12 steps, towards 0.12 eV/Å. Atoms tagged 0 stayed where the potentials put them, and those tagged 2 moved as one body. The undoped stacks' and crystalline oxides' values were calculated beforehand in the DFT code, with the same PAW files. A threshold shift is the vacuum step of a blank, which is the same stack with a layer of HfO₂, less this stack's. The blank's layer has as many cations as this one. What HSE06 adds to the blank is taken from a blank with eight. No cell was tested for whether bonds still join the silica to the hafnia.", "check_against_measurements": "At this dose the method failed its check. With La, Al and Y, mean shifts from the blank were 0.37 V off, where predicting no shift gives 0.29, though the three came out in the measured order. From the stack with no layer, which wasn't the check's zero, they were 0.20 V off. The measured values were interpolated or scaled from other doses, and the other elements and quantities are unchecked at this one. No measured shift was compared for Po.", "limits": "There is no silicon channel, gate metal or fixed charge, and the layer was put at the interface by hand. The potentials have no explicit long-range electrostatics. PET-MAD's energies favour large dipoles more than r²SCAN's do, so it probably exaggerates differences between layers. The slab's free faces can set its gap. The melt's height is fixed by an assumed volume for each oxide, which the added thickness mostly repeats.", "note": "This is one small glass. Its step scatters from glass to glass by 0.6 to 1.2 V, depending on the layer, so only the mean of many is a prediction. A state's shares are as the DFT code divides it among the atoms, and another division would give other shares.", "zero_of_the_shifts": "The blank only adds HfO₂ to HfO₂, which should shift nothing, yet its vacuum step lies 0.41 ± 0.05 V from that of the stack with no layer, for an unknown cause. So the zero of these shifts is unsure by about that much, and those from the blank were mostly more negative than the measured ones.", "threshold_shift_of_all_cells_V": {"mean": -0.994, "standard_error": 0.062, "cells": 125, "mean_from_the_stack_with_no_layer": -0.578}, "r2SCAN": {"vacuum_step_hafnia_less_silica_eV": -0.331, "slab_gap_eV": 2.629, "highest_filled_state_shares": {"O": 0.95, "Si": 0.0, "Hf": 0.04, "Po": 0.01}, "lowest_empty_state_shares": {"O": 0.46, "Si": 0.04, "Hf": 0.0, "Po": 0.5}, "threshold_shift_V": -1.219, "largest_force_left_eV_per_angstrom": 0.241, "dopants": {"Po": {"effective_coordination_number": 4.15, "oxygen_bond_angstrom": 2.123, "share_of_its_oxygens_on_Si": 0.28, "share_of_its_oxygens_on_Hf": 0.54}}, "Si_O_Si_bridges": 41, "oxygens_on_one_Si": 14, "O_O_bonds": 0}, "structure_from_the_learned_potentials": {"cell_angstrom": [10.5, 10.5, 31.0], "elements": "O Si Si O O O Si O O O O Si O Si Si O Si Si O O O Si Si O O O O O O O O O Si O O O Si Si O O O Si O O O O Si O Si O Si O O O O Si O O Si Si O O Si Si O O Si O Si O O O Hf O O Hf O O Hf O O O Hf Hf Hf O O Hf O O Hf O O Hf O O O Hf O O O O O O Hf Hf O O O O O O O O O O O Hf Hf O O O O O O Hf Hf O O Hf O O Hf Hf Hf O O O O Hf O Hf Hf Hf O Po Po O O O Po O O Po O O Po O O Po O O Po Po Po O O O O O O O O Po O O Po O Po O", "tags": "110111100111101011111011101101111001010000000011000001100111110010010000122122112221122122111222111111122111211212221221112122122211222221111221111111111111111111111111111111111111", "positions_angstrom": [[1.408, 2.53, 9.637], [1.621, 8.039, 9.387], [0.545, 3.571, 8.788], [9.542, 5.797, 12.016], [10.478, 4.658, 9.849], [7.83, 2.803, 11.978], [4.887, 6.225, 13.813], [4.433, 6.752, 5.201], [5.133, 9.379, 5.697], [0.709, 9.676, 12.592], [4.865, 5.489, 9.432], [9.983, 6.047, 10.479], [9.009, 0.7, 12.973], [8.955, 9.348, 6.837], [4.323, 7.328, 16.608], [5.259, 4.156, 5.257], [9.618, 9.886, 12.244], [6.23, 9.676, 16.801], [9.627, 10.02, 10.637], [4.821, 9.969, 10.494], [2.27, 3.07, 14.694], [8.358, 6.497, 8.091], [2.084, 10.006, 11.737], [6.003, 5.186, 13.206], [2.218, 3.782, 11.927], [4.256, 7.725, 7.638], [8.656, 6.535, 9.664], [5.826, 6.416, 20.219], [6.817, 6.023, 8.015], [9.872, 10.007, 15.572], [8.741, 7.904, 16.935], [0.858, 8.989, 17.35], [5.82, 0.22, 9.46], [9.848, 2.943, 7.813], [9.446, 10.3, 8.051], [3.248, 9.41, 12.733], [4.066, 5.213, 5.635], [1.496, 2.508, 11.288], [5.896, 3.523, 7.667], [5.955, 1.586, 5.742], [10.474, 4.151, 5.524], [6.244, 3.152, 6.121], [1.408, 8.662, 7.874], [2.59, 8.597, 5.634], [10.284, 9.016, 5.912], [8.441, 7.936, 7.411], [7.363, 2.591, 10.441], [8.547, 1.744, 9.708], [6.064, 0.06, 6.355], [7.864, 3.404, 5.935], [1.165, 8.214, 6.341], [2.559, 4.74, 5.187], [1.379, 4.453, 7.69], [7.272, 9.971, 9.529], [2.246, 1.095, 11.594], [1.242, 4.994, 6.139], [0.971, 6.608, 6.17], [2.615, 6.758, 9.304], [9.181, 2.321, 12.778], [8.744, 0.156, 9.456], [8.696, 8.694, 12.835], [7.096, 4.088, 9.872], [9.262, 3.897, 6.599], [3.867, 6.323, 8.428], [2.096, 9.268, 10.307], [5.434, 0.229, 7.855], [4.122, 8.143, 6.04], [0.422, 7.339, 10.222], [6.134, 4.733, 8.728], [9.126, 5.378, 7.241], [7.634, 10.082, 6.198], [3.843, 5.244, 7.234], [3.924, 2.44, 20.311], [5.592, 7.624, 23.996], [5.59, 10.347, 23.803], [0.198, 2.301, 20.359], [9.091, 7.623, 23.995], [7.343, 5.137, 25.757], [9.475, 10.089, 17.811], [0.022, 7.448, 14.928], [9.094, 10.347, 23.803], [0.341, 2.697, 25.807], [9.091, 3.844, 25.384], [9.014, 4.926, 21.683], [7.362, 2.332, 20.272], [3.84, 5.138, 25.758], [9.089, 2.373, 23.995], [5.582, 10.251, 21.629], [3.84, 7.946, 25.81], [7.341, 2.696, 25.813], [0.326, 7.442, 20.408], [0.28, 3.7, 21.947], [3.246, 8.409, 16.09], [9.093, 9.094, 25.386], [0.342, 7.946, 25.809], [0.342, 10.388, 25.76], [9.233, 1.471, 17.132], [2.004, 4.751, 21.68], [8.948, 0.99, 20.1], [2.1, 5.65, 15.829], [7.344, 6.124, 22.274], [1.958, 3.329, 20.068], [9.463, 8.95, 19.636], [0.34, 5.138, 25.758], [2.092, 3.844, 25.384], [8.593, 8.531, 14.955], [5.383, 9.015, 19.908], [7.995, 6.635, 14.412], [7.341, 10.386, 25.76], [5.562, 8.22, 17.211], [3.888, 6.251, 22.095], [9.093, 5.097, 23.8], [3.865, 1.005, 22.198], [2.092, 10.346, 23.803], [5.592, 5.098, 23.802], [5.592, 2.373, 23.997], [0.287, 6.245, 18.165], [5.592, 3.844, 25.384], [7.341, 6.509, 24.284], [2.674, 0.806, 20.119], [3.836, 3.771, 21.83], [7.34, 3.658, 21.85], [2.092, 2.372, 23.995], [5.6, 1.196, 20.258], [3.842, 2.697, 25.81], [3.841, 1.257, 24.286], [5.708, 4.965, 21.72], [7.342, 7.946, 25.812], [2.09, 5.098, 23.801], [2.092, 9.094, 25.385], [5.042, 0.284, 16.801], [1.908, 6.067, 20.13], [0.34, 6.508, 24.283], [5.592, 9.094, 25.386], [0.34, 1.258, 24.285], [2.091, 7.624, 23.993], [3.841, 10.388, 25.761], [7.362, 0.883, 22.146], [3.816, 8.968, 21.891], [2.113, 10.126, 21.69], [0.334, 6.246, 22.125], [7.34, 1.258, 24.286], [3.841, 6.509, 24.284], [9.099, 10.108, 21.579], [4.89, 1.012, 13.734], [5.781, 3.982, 17.78], [9.23, 5.875, 16.795], [0.276, 3.758, 17.003], [4.943, 6.391, 15.423], [0.591, 0.662, 18.775], [3.94, 7.523, 20.332], [5.652, 3.145, 15.818], [1.937, 8.82, 19.957], [1.313, 8.951, 15.292], [5.439, 7.63, 13.089], [7.688, 5.563, 18.001], [1.737, 4.766, 13.815], [7.077, 2.586, 18.28], [9.149, 3.55, 20.071], [2.356, 10.266, 18.228], [3.406, 5.846, 13.31], [10.468, 2.448, 11.814], [1.982, 5.031, 17.736], [5.232, 9.813, 12.632], [4.195, 1.764, 15.558], [0.313, 8.941, 21.858], [7.407, 9.941, 17.899], [2.004, 0.787, 16.362], [8.982, 6.497, 20.329], [5.611, 3.768, 20.032], [6.874, 9.502, 15.306], [4.004, 2.863, 18.182], [3.776, 6.428, 17.857], [7.529, 6.455, 12.493], [7.422, 8.928, 21.369], [9.418, 3.079, 14.173], [7.369, 7.801, 19.552], [6.022, 1.713, 10.135], [0.111, 2.088, 15.823], [0.394, 1.009, 21.977]]}, "structure_after_r2SCAN": {"cell_angstrom": [10.5, 10.5, 31.0], "elements": "O Si Si O O O Si O O O O Si O Si Si O Si Si O O O Si Si O O O O O O O O O Si O O O Si Si O O O Si O O O O Si O Si O Si O O O O Si O O Si Si O O Si Si O O Si O Si O O O Hf O O Hf O O Hf O O O Hf Hf Hf O O Hf O O Hf O O Hf O O O Hf O O O O O O Hf Hf O O O O O O O O O O O Hf Hf O O O O O O Hf Hf O O Hf O O Hf Hf Hf O O O O Hf O Hf Hf Hf O Po Po O O O Po O O Po O O Po O O Po O O Po Po Po O O O O O O O O Po O O Po O Po O", "tags": "110111100111101011111011101101111001010000000011000001100111110010010000122122112221122122111222111111122111211212221221112122122211222221111221111111111111111111111111111111111111", "positions_angstrom": [[1.382, 2.469, 9.591], [1.605, 8.003, 9.368], [0.545, 3.571, 8.788], [9.503, 5.7, 11.978], [10.5, 4.642, 9.852], [7.895, 2.816, 11.969], [4.855, 5.934, 13.623], [4.433, 6.752, 5.201], [5.133, 9.379, 5.697], [0.709, 9.583, 12.56], [4.872, 5.5, 9.435], [9.978, 6.02, 10.48], [9.006, 0.638, 12.917], [8.955, 9.348, 6.837], [4.401, 6.96, 16.378], [5.259, 4.156, 5.257], [9.613, 9.818, 12.198], [6.325, 9.286, 16.636], [9.669, 10.023, 10.598], [4.836, 9.967, 10.479], [2.498, 2.922, 14.659], [8.358, 6.497, 8.091], [2.098, 9.903, 11.718], [5.914, 4.865, 12.957], [2.329, 3.627, 11.844], [4.256, 7.725, 7.638], [8.658, 6.518, 9.661], [6.037, 5.744, 19.85], [6.817, 6.023, 8.015], [9.978, 9.638, 15.291], [8.908, 7.463, 16.676], [0.931, 8.5, 17.055], [5.822, 0.228, 9.457], [9.848, 2.943, 7.813], [9.446, 10.3, 8.051], [3.252, 9.252, 12.677], [4.066, 5.213, 5.635], [1.53, 2.398, 11.23], [5.896, 3.523, 7.667], [5.955, 1.586, 5.742], [10.474, 4.151, 5.524], [6.244, 3.152, 6.121], [1.408, 8.662, 7.874], [2.59, 8.597, 5.634], [10.284, 9.016, 5.912], [8.441, 7.936, 7.411], [7.374, 2.59, 10.448], [8.553, 1.754, 9.696], [6.064, 0.06, 6.355], [7.864, 3.404, 5.935], [1.165, 8.214, 6.341], [2.559, 4.74, 5.187], [1.379, 4.453, 7.69], [7.281, 9.984, 9.536], [2.253, 0.986, 11.566], [1.242, 4.994, 6.139], [0.971, 6.608, 6.17], [2.591, 6.718, 9.281], [9.218, 2.262, 12.781], [8.753, 0.165, 9.452], [8.681, 8.598, 12.686], [7.094, 4.097, 9.887], [9.262, 3.897, 6.599], [3.867, 6.323, 8.428], [2.117, 9.214, 10.273], [5.434, 0.229, 7.855], [4.122, 8.143, 6.04], [0.415, 7.312, 10.225], [6.134, 4.733, 8.728], [9.126, 5.378, 7.241], [7.634, 10.082, 6.198], [3.843, 5.244, 7.234], [4.145, 1.815, 19.97], [5.814, 6.951, 23.674], [5.812, 9.674, 23.481], [0.396, 1.684, 20.045], [9.313, 6.95, 23.673], [7.565, 4.464, 25.436], [9.614, 9.617, 17.706], [0.056, 7.096, 14.525], [9.316, 9.674, 23.482], [0.563, 2.023, 25.486], [9.313, 3.171, 25.063], [9.215, 4.28, 21.377], [7.564, 1.716, 19.926], [4.062, 4.465, 25.436], [9.311, 1.7, 23.673], [5.787, 9.633, 21.327], [4.062, 7.273, 25.488], [7.563, 2.023, 25.491], [0.52, 6.808, 20.102], [0.498, 3.046, 21.634], [3.355, 8.036, 15.794], [9.315, 8.42, 25.064], [0.564, 7.272, 25.487], [0.564, 9.715, 25.438], [9.533, 1.023, 17.025], [2.22, 4.089, 21.383], [9.125, 0.323, 19.717], [1.93, 5.457, 15.691], [7.546, 5.479, 21.933], [2.168, 2.66, 19.734], [9.655, 8.326, 19.381], [0.562, 4.465, 25.436], [2.314, 3.17, 25.062], [8.636, 8.213, 14.745], [5.613, 8.372, 19.667], [7.921, 6.342, 14.234], [7.563, 9.713, 25.438], [5.665, 7.805, 16.979], [4.102, 5.59, 21.777], [9.315, 4.424, 23.478], [4.08, 0.371, 21.865], [2.314, 9.673, 23.481], [5.814, 4.425, 23.48], [5.814, 1.7, 23.675], [0.448, 5.793, 17.972], [5.814, 3.171, 25.063], [7.563, 5.836, 23.962], [3.044, 0.09, 19.751], [4.032, 3.102, 21.512], [7.533, 3.01, 21.511], [2.314, 1.699, 23.673], [5.83, 0.581, 19.937], [4.064, 2.024, 25.489], [4.063, 0.584, 23.964], [5.906, 4.331, 21.407], [7.564, 7.272, 25.49], [2.312, 4.424, 23.48], [2.314, 8.42, 25.064], [5.134, -0.11, 16.687], [2.138, 5.412, 19.812], [0.562, 5.835, 23.962], [5.814, 8.421, 25.064], [0.562, 0.584, 23.963], [2.313, 6.951, 23.671], [4.063, 9.714, 25.439], [7.599, 0.24, 21.806], [4.002, 8.321, 21.616], [2.338, 9.483, 21.37], [0.558, 5.588, 21.789], [7.562, 0.585, 23.964], [4.063, 5.836, 23.962], [9.316, 9.472, 21.287], [4.992, 0.734, 13.64], [6.074, 3.584, 17.522], [9.495, 5.496, 16.459], [0.467, 3.304, 16.863], [4.962, 5.937, 15.24], [0.836, 0.035, 18.641], [4.132, 6.901, 20.055], [5.87, 2.797, 15.588], [2.172, 8.143, 19.619], [1.352, 8.527, 15.018], [5.468, 7.339, 12.974], [7.915, 5.047, 17.552], [1.771, 4.519, 13.719], [7.304, 2.123, 17.948], [9.354, 2.926, 19.762], [2.538, 9.648, 17.927], [3.315, 5.747, 13.199], [10.524, 2.392, 11.829], [2.122, 4.596, 17.524], [5.255, 9.608, 12.562], [4.312, 1.5, 15.577], [0.543, 8.297, 21.552], [7.556, 9.481, 17.678], [2.103, 0.427, 16.216], [9.173, 5.858, 20.024], [5.779, 3.145, 19.715], [6.924, 9.17, 15.116], [4.21, 2.373, 17.778], [3.83, 6.078, 17.625], [7.41, 6.168, 12.35], [7.648, 8.266, 21.125], [9.5, 2.947, 14.2], [7.55, 7.167, 19.338], [6.036, 1.718, 10.135], [0.296, 1.667, 15.665], [0.602, 0.357, 21.631]]}, "run_times": ["melt and quench of 2 cells with the learned potential PET-MAD, 64 runs (180 atoms): 2,282 to 5,614 s each on 4 vCPUs (AMD EPYC, Intel Xeon).", "r²SCAN relaxation, 125 runs (180 atoms): 620 to 2,383 s each on 16 vCPUs (AMD EPYC, Intel Xeon).", "HSE06 single point, 4 runs (180 atoms): 995 to 1,113 s each on 16 vCPUs (AMD EPYC)."]}